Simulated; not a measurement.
{"formula": "Ge(BF4)2", "space_group": "C2", "property": "band gap under pressure", "method": {"name": "r²SCAN+rVV10, from cells of slightly less and more volume with the shape and atoms relaxed, at 0 K", "program": "dft", "known_error": "In our tests of r²SCAN on nine mostly stiff crystals without moments, the gap's dE/d ln V was on average 1.0 eV from the measured one and its dE/dP 7 meV per GPa, though a soft crystal's error per GPa can be many times that."}, "notes": ["Its molecules, chains or layers are only weakly bound to one another, so the modulus, and any slope per GPa, is rough.", "The remaining notes are on the crystal's structure and ground state.", "The gap of a halide in r²SCAN+rVV10 is typically 25 to 35% too narrow, by our tests."], "caution": "Some of these results are doubtful; see the notes after them.", "structure": {"cell": {"a": 9.132, "b": 5.015, "c": 6.019, "beta": 112.21}, "sites": [["Ge", "2a", 0, 0, 0], ["B", "4c", 0.1973, 0.8234, 0.6903], ["F", "4c", 0.1269, 0.3123, 0.1818], ["F", "4c", 0.1367, 0.603, 0.7552], ["F", "4c", 0.1498, 0.0577, 0.7763], ["F", "4c", 0.1666, 0.8443, 0.4509]], "relaxed_in": "r²SCAN+rVV10", "starting_structure": "a guess, made by putting other elements into another crystal's structure, and relaxing or resizing it with learned potentials"}, "values": {"gap_slope_with_pressure_meV_per_GPa": -47.5, "gap_slope_with_log_volume_eV": 1.23, "least_direct_gap_slope_with_log_volume_eV": 0.54, "hydrostatic_bulk_modulus_GPa": 25.9}, "ground_state": {"method": "r²SCAN+rVV10", "program": "dft", "energy_above_hull_meV_per_atom": 1, "band_gap_eV": 6.22, "magnetic_order": "none"}, "notes_on_the_results": {"notes": ["With 2% less and more volume (steps of 0.02 in ln V), and the shape and atoms relaxed, the pressure changes by +0.56 and −0.47 GPa, which is a bulk modulus of 25.9 GPa. Each 1% of volume changes a by 0.20%, b by 0.44% and c by 0.38%, and the angles too.", "The r²SCAN+rVV10 gap changes by −25 meV when squeezed and by +24 meV when stretched, so dE/d ln V is 1.23 eV and dE/dP is −47.5 meV per GPa.", "The least direct gap changes by −11 meV when squeezed and by +11 meV when stretched, so its dE/d ln V is 0.54 eV and its dE/dP is −20.9 meV per GPa.", "A slope of under 1 eV in the volume is within the method's error, so even its sign is unsure."]}, "run_times": {"this_property": ["r²SCAN+rVV10 relaxation in a fixed cell, 7 runs (11 atoms, 288 k-points): from 9 s (1 step) to 22 s (6 steps) on 16 vCPUs (AMD EPYC), summing to 1.8 min.", "r²SCAN+rVV10 single point with band energies, 3 runs (11 atoms, 72 k-points, bands at 63 k-points): 14 s each on 4 vCPUs (AMD EPYC), summing to 42 s.", "Together these used 31 vCPU-minutes."]}}